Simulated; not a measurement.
{"formula": "Yb4(AsO2)2(AsO3)(AsO4)", "space_group": "P1", "property": "relaxed structure and formation energy", "method": {"name": "r²SCAN", "program": "our DFT code", "known_error": "On oxides and halides in our tests, it missed measured formation enthalpies by 0.07 eV per atom and volumes by 1% on average. Its competing phases and elements may have used any of our builds. Put on one zero, their energies agreed within 0.13 meV per atom in nine of ten, but about one magnetic run in fifty ended in another state."}, "notes": ["The values with spin–orbit coupling rest on a further run, with no atom moved and the spins started along c. All the others leave it out. In our tests on six compounds, our DFT code and VASP differed by 0.01 eV per atom on average in the coupling's effect on the formation energy.", "The hull is built from a list of measured and predicted phases of these elements, in the same method. Most of those were relaxed by a learned potential and then loosely by DFT, which in a few left the potential's cell as it was.", "A label such as Yb1 counts that element's sites, in the structure's order.", "The formation energy is relative to fcc Yb, black As (not its usual form) and O₂ molecules.", "Our list of phases has no other structure of this formula, so none was compared.", "r²SCAN binds trivalent Yb too weakly, by about 0.6 eV for each Yb atom beyond its usual error, and divalent YbCl₂ by 0.4, in our tests against measurement. It also puts Yb's filled 4f levels too high, which narrows the gap of a compound of divalent Yb or closes it.", "r²SCAN can give a metal moments that are too large, or that the real one lacks, and can choose the wrong order."], "caution": "Some of these results are doubtful; see the notes after them.", "values": {"formation_energy_eV_per_atom": -2.229, "energy_above_hull_meV_per_atom": 201, "cohesive_energy_eV_per_atom": 4.9, "band_gap_eV": 0.0, "states_at_fermi_level_per_eV_per_atom": 0.65, "unenhanced_sommerfeld_coefficient_mJ_per_K2_per_mol_of_atoms": 1.52, "density_g_per_cm3": 7.15, "volume_Å3_per_atom": 14.28, "magnetic_order": "antiferromagnetic", "kind_of_order_is_decided_in_this_method": false, "net_moment_μB_per_formula_unit": 0.0, "formation_energy_with_spin_orbit_eV_per_atom": -2.241, "band_gap_with_spin_orbit_eV": 0.0, "states_at_fermi_level_with_spin_orbit_per_eV_per_atom": 0.71, "dimensions_of_bonding": 3, "is_polar": true, "nearest_neighbours_Å": {"As–O": 1.69, "Yb–O": 2.21}, "neighbours": {"Yb1": "6 O at 2.26 to 2.76 Å", "Yb2": "5 O at 2.26 to 2.40 Å and 2 As at 3.10 and 3.11 Å [2 more As at 3.31 to 3.40 Å]", "Yb3": "5 O at 2.21 to 2.39 Å [YbO₅ square pyramid]", "Yb4": "6 O at 2.23 to 2.41 Å and 1 As at 3.25 Å [2 more As at 3.47 to 3.56 Å]", "As1": "2 O at 1.76 and 1.77 Å (103° apart) and 1 Yb at 3.11 Å", "As2": "3 O at 1.79 Å [AsO₃ trigonal pyramid]", "As3": "4 O (1 at 1.69, 2 at 1.70 and 1 at 1.73 Å) [AsO₄ tetrahedron, angles 101 to 125°]", "As4": "2 O at 1.78 and 1.79 Å (101° apart) and 3 Yb (1 at 3.10, 1 at 3.25 and 1 at 3.26 Å)", "O1, O2, O3, O4, O5, O6, O7, O8, O9 and O10": "1 As at 1.70 to 1.79 Å and 2 Yb at 2.21 to 2.47 Å", "O11": "1 As at 1.69 Å and 2 Yb at 2.40 and 2.76 Å"}, "shortest_distances_of_other_pairs_Å": {"Yb–Yb": 3.77}, "lowest_mixture_of_other_formulas": [{"formula": "YbAsO4", "space_group": "I4_1/amd", "share_of_atoms": 0.632, "formation_energy_eV_per_atom": -2.401, "structure_is_from": "the Materials Project"}, {"formula": "Yb2O3", "space_group": "Ia-3", "share_of_atoms": 0.263, "formation_energy_eV_per_atom": -3.469, "structure_is_from": "the Materials Project"}, {"formula": "As", "share_of_atoms": 0.105}], "energy_above_that_mixture_meV_per_atom": 201}, "structure": {"cell": {"a": 5.504, "b": 6.176, "c": 8.007, "alpha": 91.29, "beta": 91.89, "gamma": 93.81}, "sites": [["Yb", "1a", 0, 0, 0], ["Yb", "1a", 0.0243, 0.9943, 0.4929], ["Yb", "1a", 0.4584, 0.5474, 0.4976], ["Yb", "1a", 0.4901, 0.5117, 1.0254], ["As", "1a", 0.4613, 1.0505, 0.7492], ["As", "1a", 0.5244, 1.0188, 0.2546], ["As", "1a", 0.9641, 0.5117, 0.7502], ["As", "1a", 0.9392, 0.3908, 0.2723], ["O", "1a", 0.083, 0.6366, 0.5762], ["O", "1a", 0.1342, 0.6448, 0.9062], ["O", "1a", 0.2055, 0.9373, 0.2477], ["O", "1a", 0.2555, 0.4699, 0.2522], ["O", "1a", 0.3828, 0.2105, 0.5781], ["O", "1a", 0.3463, 0.189, 0.9211], ["O", "1a", 0.6326, 0.8654, 0.4262], ["O", "1a", 0.6372, 0.8511, 0.0937], ["O", "1a", 0.6739, 0.5878, 0.7618], ["O", "1a", 0.8483, 0.3226, 0.0608], ["O", "1a", 0.9403, 0.2396, 0.7172]], "relaxed_in": "r²SCAN", "before_relaxation": {"source": "a calculated one from the Open Quantum Materials Database", "space_group": "P1", "cell": {"a": 5.501, "b": 5.842, "c": 8.233, "alpha": 91.46, "beta": 90.26, "gamma": 98.49}, "sites": [["Yb", "1a", 0, 0, 0], ["Yb", "1a", 0.0054, 0.9301, 0.4918], ["Yb", "1a", 0.448, 0.4812, 0.4855], ["Yb", "1a", 0.4627, 0.4892, 0.9992], ["As", "1a", 0.4907, 0.9984, 0.7417], ["As", "1a", 0.4997, 0.9709, 0.2478], ["As", "1a", 0.9472, 0.4761, 0.7441], ["As", "1a", 0.9613, 0.4858, 0.2369], ["O", "1a", 0.075, 0.5661, 0.5581], ["O", "1a", 0.1465, 0.6497, 0.8735], ["O", "1a", 0.1548, 0.8221, 0.2335], ["O", "1a", 0.2352, 0.3625, 0.2425], ["O", "1a", 0.3553, 0.1336, 0.5849], ["O", "1a", 0.3692, 0.1329, 0.9053], ["O", "1a", 0.6184, 0.8304, 0.4134], ["O", "1a", 0.6444, 0.8255, 0.0951], ["O", "1a", 0.6622, 0.559, 0.7441], ["O", "1a", 0.8459, 0.3592, 0.0506], ["O", "1a", 0.8898, 0.1687, 0.7334]]}}, "notes_on_the_results": {"notes": ["DFT reaches this structure both by itself and after a learned potential has taken the relaxation's first steps. No distortion of lower symmetry was looked for, except any that an order of spins or orbitals brings, so the crystal may be unstable against one.", "The states at the Fermi level are averaged over about 0.1 eV. Its bands overlap so little that this average may be what gives it most of them, so they and the Sommerfeld coefficient are only rough.", "The crystal's relaxation moved far from the starting structure.", "Through their 6 O, Yb1 and Yb4 each share corners with 6 Yb (Yb–O–Yb 104 to 141°) and 6 As. Through their 5 O, Yb2 and Yb3 each share corners with 5 Yb (Yb–O–Yb 104 to 126°) and 5 As. Through their 2 O, As1 and As4 each share corners with 4 Yb. Through its 3 O, As2 shares corners with 6 Yb. Through its 4 O, As3 shares corners with 8 Yb.", "The magnetic order is undecided, since the lowest states are too close to rank with confidence.", "Any gap is under 0.05 eV, as the valence and conduction bands touch or nearly do. They are at most 0.02 eV apart.", "With an open 4f shell on Yb, the crystal may really have a gap: in our tests r²SCAN left none in NaYbS₂, to which HSE06 gave 2.2 eV."]}, "run_times": {"relaxation_and_ground_state": ["The learned potential PET-MAD, first guess at the structure, which DFT may not use (19 atoms): 18 s on 4 vCPUs (AMD EPYC).", "Our DFT code, r²SCAN single point, 51 runs: from 7 s (19 atoms, 72 k-points, light settings) to 8.6 min (19 atoms, 320 k-points, spin-polarised) on 16 vCPUs, summing to 53 min.", "Our DFT code, r²SCAN relaxation, 5 runs (spin-polarised): from 42 s (19 atoms, 60 k-points, 6 steps) to 2.6 min (38 atoms, 96 k-points, 10 steps) on 16 vCPUs (AMD EPYC), summing to 7.0 min.", "Our DFT code, r²SCAN single point with band energies, 2 runs (38 atoms, 192 k-points, spin-polarised): 4.9 min (bands at 147 k-points) and 22 min (bands at 148 k-points) on 16 vCPUs.", "Our DFT code, r²SCAN single point with density of states (38 atoms, 45 k-points, 360-point k-mesh for the density of states, spin-polarised): 40 min on 16 vCPUs (AMD EPYC).", "Our DFT code, r²SCAN+SOC single point with density of states, with its SCF unconverged (38 atoms, 45 k-points, 360-point k-mesh for the density of states): 76 min on 16 vCPUs (Intel Xeon).", "Our DFT code, r²SCAN+SOC single point with density of states (38 atoms, 45 k-points, 360-point k-mesh for the density of states): 2.4 h on 32 vCPUs (Intel Xeon).", "Together these used 131 vCPU-hours."]}}